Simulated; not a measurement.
{"formula": "LiLaPaN3", "space_group": "Cmcm", "property": "band gap", "method": {"name": "HSE06, without phonons or spin–orbit coupling, but for the values that name the coupling", "program": "dft", "known_error": "In our three tests on gaps that end in an empty f level, HSE06 without spin–orbit coupling lay 0 to 1.1 eV above the measured optical gap."}, "notes": ["HSE06's band edges were sought on its k-mesh, at points where the ground state's bands lie at or near their edges, and where its own levels pointed to a narrower gap. So a place that symmetry doesn't fix is usually taken from those bands, and is only rough.", "The change that spin–orbit coupling makes to the gap is from HSE06 made self-consistent with it.", "Coordinates of k are in the reciprocal axes of the conventional cell.", "The remaining notes are on the crystal's structure and ground state.", "Few compounds of Pa have been made, so a missing competing phase is likelier than usual."], "structure": {"cell": {"a": 3.547, "b": 11.116, "c": 8.757}, "sites": [["Li", "4c", 0, 0.4727, 0.25], ["La", "4c", 0, 0.7376, 0.25], ["Pa", "4a", 0, 0, 0], ["N", "4c", 0, 0.0771, 0.25], ["N", "8f", 0, 0.3799, 0.0642]], "relaxed_in": "r²SCAN", "starting_structure": "a calculated one from the Alexandria database"}, "values": {"band_gap_eV": 2.12, "gap_type": "indirect", "valence_top_at": "zone-boundary point k = (0.5, 0.5, 0)", "conduction_bottom_at": "near k = (0, 0.86, 0)", "least_direct_gap_eV": 2.59, "least_direct_gap_at": "zone-boundary point k = (0, 1, 0)", "band_gap_with_spin_orbit_eV": 1.8, "least_direct_gap_with_spin_orbit_eV": 2.31}, "ground_state": {"method": "r²SCAN", "program": "dft", "energy_above_hull_meV_per_atom": 38, "band_gap_eV": 1.43, "band_gap_with_spin_orbit_eV": 1.11, "magnetic_order": "none"}, "run_times": {"this_property": ["HSE06 single point with band energies, 2 runs (12 atoms, bands at 1 k-point): 36 s (24 k-points) and 1.9 min (96 k-points) on 16 vCPUs (Intel Xeon).", "HSE06+SOC single point with band energies (12 atoms, 24 k-points, bands at 1 k-point): 4.0 min on 16 vCPUs (Intel Xeon).", "Together these used 1.7 vCPU-hours."]}}